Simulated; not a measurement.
{"material": "amorphous Al₀.₉La₀.₁O₁.₅ on monolayer MoS₂", "family": "amorphous insulators on monolayer channels", "design": {"channel": "MoS2", "host": "Al", "guest": "La", "share": 0.1, "nitrogen": 0}, "what": "one cell of amorphous Al₀.₉La₀.₁O₁.₅", "formula": "Al43La5O72", "method": "Quenched from the melt with the learned potential PET-MAD, which also gave the vibrations, and relaxed with its cell in r²SCAN (our DFT code). The gap with vibrations is from one snapshot, so its difference from the gap at rest is noisy. A gap is at Γ. It passes over one filled level for every 20 anions, and up to as many empty ones that are spread over fewer than ten atoms. Our DFT code is version 0.2.0, and VASP is version 6.6.1, in our patched build r10. PET-MAD gives forces in two ways, as the gradient of its energy and by a quicker direct prediction, which needn't agree with it. This cell was quenched with the gradient, and the glasses in the method's own check against measurements with the direct forces. The optical permittivity is from r²SCAN in VASP.", "check_against_measurements": {"summary": "This method failed its check, against 20 barriers for holes by photoemission on MoS₂ and WS₂ of one or more layers. A change of insulator was 1.31 eV off (root mean square), where 0.5 was allowed and predicting no change gives 1.28. The values were 1.0 eV off, and the worst, one each of TiO₂ and ZnO, 2.5 eV. Three changes of channel on silica were 0.95 eV off, against 0.57. Six conduction edges by internal photoemission were from 0.4 eV too low to 1.4 eV too high. These figures are from before hydrogen was tethered to the anions in the melt. The channel's gap, which the barrier for electrons subtracts, is unchecked, as are the density, the permittivity and the bonds.", "properties": {}}, "caveats": ["By our own rule, a cell is partly crystallised if its cations' strongest Bragg peak is over half a perfect crystal's. Glassy ones have 0.15 to 0.4 of it, and some lie between.", "The hybrid's gaps of these glasses can miss those of real films by about 2 eV either way. Silica's is 9.9 eV against a measured 8.9 (Afanas'ev and Stesmans, 2000)."], "quench_ps": 13.8, "partly_crystallised": false, "density_g_cm3": 3.392, "optical_permittivity_zz": 2.858, "gap_ev": {"r2scan": 4.48, "hse06": 5.58, "dielectric_dependent_pbe0": 7.312, "dielectric_dependent_pbe0_with_vibrations": 7.212}, "cations": {"Al": {"anions_around": 4.372, "median_bond_angstrom": 1.798}, "La": {"anions_around": 7.2, "median_bond_angstrom": 2.495}}, "largest_force_left_ev_angstrom": 0.041, "structure_from_learned_potential": {"lattice_angstrom": [[11.387, 0.0, 0.0], [0.0, 11.387, 0.0], [0.0, 0.0, 11.387]], "sites_fractional": [["O", 0.6225, 0.6976, 0.1067], ["Al", 0.2022, 0.3725, 0.0231], ["Al", 0.092, 0.4684, 0.2441], ["Al", 0.9607, 0.7879, 0.634], ["Al", 0.8101, 0.2031, 0.6321], ["O", 0.4248, 0.9306, 0.312], ["O", 0.734, 0.5956, 0.3181], ["O", 0.7457, 0.0607, 0.6266], ["O", 0.0682, 0.1979, 0.5975], ["Al", 0.3064, 0.7172, 0.8208], ["O", 0.3671, 0.471, 0.6236], ["Al", 0.3478, 0.5439, 0.2494], ["O", 0.0947, 0.3237, 0.897], ["O", 0.6052, 0.1916, 0.1943], ["Al", 0.5905, 0.1831, 0.0353], ["Al", 0.3961, 0.3795, 0.4704], ["O", 0.8964, 0.7686, 0.2426], ["Al", 0.5595, 0.5909, 0.8573], ["O", 0.4431, 0.0618, 0.5232], ["Al", 0.2214, 0.9033, 0.6944], ["O", 0.6458, 0.0823, 0.3934], ["O", 0.5208, 0.3299, 0.0647], ["O", 0.3025, 0.457, 0.1216], ["O", 0.9117, 0.7422, 0.4946], ["O", 0.2383, 0.2303, 0.0725], ["O", 0.8366, 0.8465, 0.6918], ["Al", 0.1669, 0.6839, 0.396], ["O", 0.4974, 0.6491, 0.5857], ["Al", 0.2949, 0.427, 0.7576], ["O", 0.7073, 0.619, 0.8738], ["O", 0.2288, 0.2885, 0.7167], ["O", 0.5606, 0.7391, 0.3373], ["Al", 0.7704, 0.9656, 0.7506], ["O", 0.3874, 0.6923, 0.1976], ["O", 0.9662, 0.9925, 0.4224], ["O", 0.5941, 0.8722, 0.5839], ["O", 0.8466, 0.174, 0.2597], ["O", 0.4754, 0.1022, 0.9652], ["Al", 0.6055, 0.6224, 0.2408], ["Al", 0.2765, 0.2625, 0.32], ["O", 0.6705, 0.9176, 0.8578], ["O", 0.2725, 0.056, 0.6933], ["Al", 0.8302, 0.2169, 0.8875], ["Al", 0.6891, 0.3652, 0.5012], ["Al", 0.5357, 0.4982, 0.6224], ["La", 0.6187, 0.9395, 0.2235], ["Al", 0.2054, 0.0975, 0.147], ["Al", 0.7489, 0.6713, 0.0149], ["Al", 0.3431, 0.6216, 0.534], ["O", 0.2881, 0.2637, 0.4813], ["O", 0.3134, 0.7406, 0.4285], ["O", 0.8552, 0.3901, 0.9027], ["O", 0.8873, 0.9789, 0.0999], ["Al", 0.0619, 0.2947, 0.7303], ["O", 0.4699, 0.2024, 0.7428], ["O", 0.0376, 0.4402, 0.6846], ["Al", 0.4857, 0.8078, 0.6787], ["Al", 0.9278, 0.1185, 0.1419], ["O", 0.6976, 0.5082, 0.5774], ["O", 0.5347, 0.3696, 0.5326], ["O", 0.9089, 0.2378, 0.7473], ["O", 0.0908, 0.8809, 0.6137], ["Al", 0.4501, 0.7224, 0.0541], ["Al", 0.9731, 0.3608, 0.9935], ["O", 0.8392, 0.0553, 0.8629], ["Al", 0.2007, 0.8503, 0.9929], ["Al", 0.1098, 0.575, 0.6724], ["O", 0.3257, 0.7882, 0.6624], ["O", 0.6708, 0.2352, 0.9014], ["O", 0.2138, 0.039, 0.4739], ["O", 0.2953, 0.1171, 0.2758], ["La", 0.702, 0.7051, 0.4957], ["O", 0.3702, 0.522, 0.4097], ["Al", 0.9387, 0.829, 0.1043], ["O", 0.2331, 0.577, 0.7754], ["Al", 0.4251, 0.4411, 0.0285], ["Al", 0.4382, 0.068, 0.6728], ["O", 0.1917, 0.5825, 0.2807], ["La", 0.3014, 0.154, 0.8925], ["La", 0.9989, 0.2029, 0.3957], ["O", 0.9923, 0.6614, 0.7137], ["O", 0.473, 0.7076, 0.8034], ["Al", 0.8667, 0.6065, 0.2407], ["O", 0.2345, 0.9971, 0.0341], ["Al", 0.9106, 0.8482, 0.3789], ["Al", 0.2197, 0.1728, 0.5904], ["O", 0.5113, 0.501, 0.2188], ["Al", 0.5446, 0.3429, 0.2304], ["O", 0.8452, 0.5838, 0.0915], ["Al", 0.5899, 0.2919, 0.7783], ["O", 0.2001, 0.8474, 0.8341], ["O", 0.662, 0.3429, 0.3446], ["O", 0.0931, 0.8151, 0.3736], ["O", 0.3101, 0.7358, 0.9776], ["Al", 0.7068, 0.1973, 0.314], ["O", 0.8187, 0.2671, 0.4916], ["O", 0.754, 0.8879, 0.4012], ["Al", 0.5361, 0.9618, 0.923], ["O", 0.9119, 0.2191, 0.0255], ["O", 0.6677, 0.0366, 0.0475], ["O", 0.6992, 0.3017, 0.6718], ["O", 0.4154, 0.3225, 0.3163], ["Al", 0.3558, 0.0364, 0.3999], ["O", 0.1446, 0.3349, 0.3037], ["O", 0.1779, 0.6126, 0.5389], ["Al", 0.1012, 0.9362, 0.4667], ["O", 0.9649, 0.5137, 0.3074], ["O", 0.4779, 0.5759, 0.9844], ["Al", 0.4139, 0.78, 0.3232], ["O", 0.4956, 0.8693, 0.0389], ["O", 0.3273, 0.3888, 0.9094], ["O", 0.0784, 0.8053, 0.0636], ["Al", 0.6767, 0.9823, 0.5044], ["O", 0.4644, 0.9485, 0.7708], ["La", 0.8404, 0.5064, 0.7469], ["Al", 0.7816, 0.9588, 0.976], ["O", 0.5517, 0.4544, 0.7762], ["O", 0.0705, 0.4281, 0.0922], ["O", 0.8213, 0.8068, 0.0008], ["O", 0.0657, 0.1105, 0.2051]]}, "structure_after_r2scan": {"lattice_angstrom": [[11.735, -0.108, -0.05], [-0.108, 11.05, -0.198], [-0.05, -0.198, 11.357]], "sites_fractional": [["O", 0.6472, 0.7094, 0.1257], ["Al", 0.2008, 0.3756, 0.0185], ["Al", 0.096, 0.4713, 0.2452], ["Al", 0.9622, 0.7907, 0.6282], ["Al", 0.8094, 0.2029, 0.6319], ["O", 0.4299, 0.9349, 0.3067], ["O", 0.7407, 0.5968, 0.3226], ["O", 0.7485, 0.0557, 0.6235], ["O", 0.071, 0.192, 0.5943], ["Al", 0.3046, 0.7141, 0.8173], ["O", 0.3705, 0.4761, 0.6288], ["Al", 0.3514, 0.5427, 0.2552], ["O", 0.0918, 0.3318, 0.8929], ["O", 0.6154, 0.1957, 0.1908], ["Al", 0.5934, 0.1829, 0.0334], ["Al", 0.3991, 0.3805, 0.4744], ["O", 0.8991, 0.772, 0.2385], ["Al", 0.5559, 0.5938, 0.8688], ["O", 0.4412, 0.062, 0.5197], ["Al", 0.2229, 0.8973, 0.6858], ["O", 0.6469, 0.0863, 0.3903], ["O", 0.516, 0.326, 0.0655], ["O", 0.3061, 0.4547, 0.1245], ["O", 0.9129, 0.7467, 0.4866], ["O", 0.2302, 0.2294, 0.0658], ["O", 0.833, 0.8324, 0.6866], ["Al", 0.1773, 0.6887, 0.3986], ["O", 0.5031, 0.654, 0.59], ["Al", 0.2961, 0.4259, 0.7578], ["O", 0.7008, 0.6126, 0.8841], ["O", 0.2263, 0.2871, 0.7161], ["O", 0.5608, 0.7381, 0.3461], ["Al", 0.7633, 0.9554, 0.7436], ["O", 0.3866, 0.6943, 0.2019], ["O", 0.9686, 0.9973, 0.4192], ["O", 0.5944, 0.8769, 0.5871], ["O", 0.8473, 0.1834, 0.26], ["O", 0.4791, 0.0969, 0.9657], ["Al", 0.6136, 0.6238, 0.247], ["Al", 0.2757, 0.2648, 0.3213], ["O", 0.667, 0.9028, 0.8492], ["O", 0.2771, 0.052, 0.6892], ["Al", 0.8304, 0.2187, 0.8852], ["Al", 0.6838, 0.3639, 0.5112], ["Al", 0.5342, 0.5014, 0.6317], ["La", 0.6177, 0.9317, 0.2174], ["Al", 0.1952, 0.0987, 0.1445], ["Al", 0.7526, 0.6647, 0.0237], ["Al", 0.3449, 0.6292, 0.542], ["O", 0.2886, 0.2664, 0.4823], ["O", 0.3201, 0.7479, 0.434], ["O", 0.8612, 0.395, 0.8975], ["O", 0.8788, 0.9819, 0.0972], ["Al", 0.0602, 0.2932, 0.7289], ["O", 0.4717, 0.2021, 0.7464], ["O", 0.0317, 0.4373, 0.6749], ["Al", 0.4885, 0.8032, 0.6804], ["Al", 0.925, 0.126, 0.1405], ["O", 0.6951, 0.5124, 0.592], ["O", 0.5333, 0.3695, 0.5382], ["O", 0.9099, 0.2315, 0.7449], ["O", 0.0904, 0.885, 0.6107], ["Al", 0.4227, 0.7228, 0.0546], ["Al", 0.9753, 0.37, 0.9916], ["O", 0.8309, 0.0505, 0.8593], ["Al", 0.1892, 0.8458, 0.9849], ["Al", 0.1101, 0.572, 0.6665], ["O", 0.3277, 0.777, 0.66], ["O", 0.674, 0.2372, 0.904], ["O", 0.2167, 0.0389, 0.4718], ["O", 0.2863, 0.1144, 0.2721], ["La", 0.7057, 0.7069, 0.5026], ["O", 0.3727, 0.5243, 0.4144], ["Al", 0.9358, 0.8314, 0.0996], ["O", 0.2275, 0.5727, 0.7738], ["Al", 0.4236, 0.4382, 0.0317], ["Al", 0.4375, 0.0658, 0.6698], ["O", 0.1993, 0.5831, 0.2828], ["La", 0.3093, 0.1441, 0.8957], ["La", 0.9969, 0.2176, 0.3983], ["O", 0.0002, 0.6667, 0.7085], ["O", 0.466, 0.7034, 0.8082], ["Al", 0.8698, 0.6037, 0.2439], ["O", 0.2302, 0.9927, 0.0335], ["Al", 0.9016, 0.8551, 0.3764], ["Al", 0.2198, 0.1716, 0.5888], ["O", 0.5141, 0.503, 0.2247], ["Al", 0.5441, 0.3418, 0.2349], ["O", 0.8474, 0.5724, 0.0935], ["Al", 0.5917, 0.2922, 0.7823], ["O", 0.2043, 0.8462, 0.827], ["O", 0.6581, 0.348, 0.3528], ["O", 0.1035, 0.8156, 0.3693], ["O", 0.2936, 0.7275, 0.976], ["Al", 0.7112, 0.2035, 0.3151], ["O", 0.8151, 0.2712, 0.4941], ["O", 0.7523, 0.8895, 0.4003], ["Al", 0.5409, 0.9543, 0.9217], ["O", 0.9122, 0.2249, 0.0231], ["O", 0.6629, 0.0266, 0.039], ["O", 0.6971, 0.2971, 0.6743], ["O", 0.4162, 0.3181, 0.3175], ["Al", 0.3531, 0.0376, 0.3954], ["O", 0.1478, 0.3371, 0.3053], ["O", 0.1823, 0.6136, 0.5381], ["Al", 0.0996, 0.9405, 0.4625], ["O", 0.9697, 0.5121, 0.3064], ["O", 0.4776, 0.5802, 0.9967], ["Al", 0.4202, 0.7823, 0.3306], ["O", 0.4937, 0.8578, 0.0321], ["O", 0.3261, 0.3903, 0.91], ["O", 0.0668, 0.8041, 0.0487], ["Al", 0.671, 0.9856, 0.5004], ["O", 0.4641, 0.9461, 0.7692], ["La", 0.846, 0.5211, 0.7518], ["Al", 0.7786, 0.9514, 0.9701], ["O", 0.5466, 0.4532, 0.7834], ["O", 0.0765, 0.4347, 0.0918], ["O", 0.826, 0.7991, 0.9914], ["O", 0.0596, 0.1146, 0.2016]]}, "run_times": ["r²SCAN and HSE06 on the channel in our DFT code, 2 runs (3 to 12 atoms): 8 to 30 s each on 16 vCPUs (AMD EPYC, Intel Xeon).", "melt and quench of the film with PET-MAD, 16 runs (142 atoms): 2,081 to 4,354 s each on 4 vCPUs (AMD EPYC).", "relaxation of the sheet on the film with PET-MAD and D3, 16 runs (178 atoms): 449 to 817 s each on 4 vCPUs (AMD EPYC).", "r²SCAN+rVV10 relaxation of the stack in our DFT code, 16 runs (178 atoms): 58 to 168 s each on 16 vCPUs (AMD EPYC, Intel Xeon).", "melt, quench and vibrations of the glass with PET-MAD, on its energy's gradient, 6 runs (120 atoms): 4,517 to 4,738 s each on 4 vCPUs (AMD EPYC).", "r²SCAN relaxation of the glass in our DFT code, 6 runs (120 atoms): 116 to 325 s each on 16 vCPUs (AMD EPYC, Intel Xeon).", "levels of the glass in our DFT code, once with HSE06 and twice with dielectric-dependent PBE0, 6 runs (120 atoms): 191 to 395 s each on 16 vCPUs (AMD EPYC, Intel Xeon)."]}